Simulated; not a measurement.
{"formula": "RbC2N2I3", "space_group": "Pmmn", "property": "orbital make-up of the electronic states", "method": {"name": "r²SCAN+rVV10, with Löwdin's projections of the states", "program": "our DFT code", "known_error": "In our tests on 61 crystals, our DFT code and VASP agreed within 0.05 eV on a centre and 1 point on a share nine times in ten, but another choice of orbitals often changes a share by 10 to 60% of itself, and typically moves a centre by 0.1 eV, or by 0.3 for an early metal's d and 0.7 for a metal's p."}, "notes": ["Our DFT code projects the states on free atoms' orbitals, made orthogonal by Löwdin's method, and our own script averages over energy, so counts and shares are approximate.", "A shell's centre is the mean energy of the middle 80% of its filled states, over all its element's atoms, and its marks are the means around their 10% and 90% points. Its count includes its share of the bonds, so a formally empty shell has one too.", "What a shell has below the lowest energy that is counted, as in the 2s bands of N, O and F, is left out, so its count can be short.", "Energies are from the valence-band top, and states are counted down to −12 eV, or −17 for Rb 4p. A shell may have gaps between its marks, so its centre is a mean and needn't be a level. Weight in a distant band can pull a mark far out, and the centre too.", "The shares of the highest filled and the lowest empty state are means over any states that are degenerate with them. Those within 0.3 eV can differ, since a flatter band nearby can outweigh that state.", "The rest of the states lies in shells that aren't named, such as most elements' outer s, or in no orbital, as between the atoms. Most metals' empty p shells aren't projected on, so their neighbours' counts and shares take in part of that weight.", "These states are calculated without spin–orbit coupling, which would split I 5p and Rb 4p.", "The remaining notes are on the crystal's structure and ground state.", "The gap in r²SCAN+rVV10 is typically 20 to 30% too narrow, by our tests.", "With spin–orbit coupling a gap in r²SCAN+rVV10 is usually too narrow, so it needn't be nearer the real one than the gap without."], "values": {"filled_shells": {"Rb 4p": {"electrons_per_atom": 6.0, "centre_eV": -9.52, "lower_mark_eV": -9.6, "upper_mark_eV": -9.4}, "C 2p": {"electrons_per_atom": 2.3, "centre_eV": -3.99, "lower_mark_eV": -6.2, "upper_mark_eV": -3.1}, "N 2p": {"electrons_per_atom": 3.6, "centre_eV": -3.63, "lower_mark_eV": -4.6, "upper_mark_eV": -1.5}, "I 5p": {"electrons_per_atom": 5.0, "centre_eV": -1.56, "lower_mark_eV": -5.5, "upper_mark_eV": -0.4}}, "shares_within_0.3_eV_of_the_valence_band_top_percent": {"I 5p": 94, "N 2p": 1, "C 2p": 1, "the rest": 4}, "shares_within_0.3_eV_of_the_conduction_band_bottom_percent": {"I 5p": 48, "C 2p": 10, "N 2p": 5, "the rest": 37}, "shares_of_the_highest_filled_state_percent": {"I 5p": 95, "C 2p": 1, "N 2p": 1, "the rest": 4}, "shares_of_the_lowest_empty_state_percent": {"I 5p": 48, "C 2p": 9, "N 2p": 6, "the rest": 37}}, "structure": {"origin_choice": 2, "cell": {"a": 6.667, "b": 16.043, "c": 4.323}, "sites": [["Rb", "2a", 0.25, 0.25, 0.1505], ["C", "4e", 0.25, 0.0483, 0.7152], ["N", "4e", 0.25, 0.1163, 0.6229], ["I", "2b", 0.25, 0.75, 0.2322], ["I", "4e", 0.25, 0.57, 0.8946]], "relaxed_in": "r²SCAN+rVV10", "starting_structure": "a calculated one from the Materials Project"}, "ground_state": {"method": "r²SCAN+rVV10", "program": "our DFT code", "energy_above_hull_meV_per_atom": 452, "magnetic_order": "none"}, "notes_on_the_results": {"notes": ["The highest energy at which Rb 4p holds most of the states is −9.36 eV, and the next band begins 2.20 eV above that."]}, "run_times": {"this_property": ["Our DFT code, r²SCAN+rVV10 single point with density of states (16 atoms, 72 k-points, 468-point k-mesh for the density of states): 26 s on 16 vCPUs (AMD EPYC)."]}}